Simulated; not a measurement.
{"formula": "C22H17N", "space_group": "C2", "property": "effective masses", "method": {"name": "r²SCAN+rVV10 without spin–orbit coupling or phonons, as the bare bands' conductivity masses, averaged over each edge's carriers at 300 K", "program": "The DFT code and BoltzTraP2 26.3.1"}, "notes": ["A carrier's mass is the harmonic mean over directions.", "The distance to the next band is the least at one k-point, among the states within 0.1 eV of the edge.", "Values are capped at 50 mₑ. A heavier mass is only rough, and the interpolation's noise can make it far too light.", "Coordinates of k are in the reciprocal axes of the conventional cell.", "The remaining notes are on the crystal's structure and ground state.", "In a crystal of molecules, the gap in r²SCAN+rVV10 was typically 35 to 45% narrower than by G₀W₀ in our tests."], "caution": "Some of these results are doubtful; see the notes after them.", "structure": {"cell": {"a": 10.954, "b": 11.645, "c": 5.832, "beta": 93.58}, "sites": [["C", "2a", 0, 0, 0], ["C", "2a", 0, 0.2375, 0], ["C", "4c", 0.0432, 0.0594, 0.1955], ["C", "4c", 0.0434, 0.1788, 0.1962], ["C", "4c", 0.0449, 0.5417, 0.9187], ["C", "4c", 0.0721, 0.4284, 0.8698], ["C", "4c", 0.1619, 0.3864, 0.7157], ["C", "4c", 0.1604, 0.8221, 0.5861], ["C", "4c", 0.1748, 0.4459, 0.5097], ["C", "4c", 0.1724, 0.7617, 0.3826], ["C", "4c", 0.2397, 0.293, 0.7674], ["C", "4c", 0.2374, 0.9145, 0.6398], ["H", "2a", 0, 0.9069, 0], ["H", "4c", 0.0774, 0.0129, 0.347], ["H", "4c", 0.0779, 0.2266, 0.3461], ["H", "4c", 0.0896, 0.6149, 0.8472], ["H", "4c", 0.0903, 0.7986, 0.7005], ["H", "4c", 0.1137, 0.5165, 0.4658], ["H", "4c", 0.1122, 0.6902, 0.3374], ["H", "4c", 0.2329, 0.2462, 0.9267], ["H", "4c", 0.229, 0.9623, 0.7975], ["N", "2a", 0, 0.36, 0]], "relaxed_in": "r²SCAN+rVV10", "starting_structure": "a measured one from the Crystallography Open Database"}, "values": {"electron_mass_mₑ": 2.0, "electron_masses_by_direction_mₑ": {"at 7° from [10−1]": 0.82, "at 27° from [101]": 5.8, "along b": 9.1}, "electron_density_of_states_mass_mₑ": 4.4, "effective_density_of_conduction_states_at_300_K_per_cm3": 2.3e+20, "conduction_bottom_at": "near k = (0.6, 0, 0.13)", "distance_to_the_next_conduction_band_eV": 0.32, "hole_mass_mₑ": 4.0, "hole_masses_by_direction_mₑ": {"at 20° from [10−1]": 1.8, "at 14° from [101]": 4.9, "along b": "over 50"}, "hole_density_of_states_mass_mₑ": 6.7, "effective_density_of_valence_states_at_300_K_per_cm3": 4.4e+20, "valence_top_at": "near k = (0.5, 0, −0.02)", "distance_to_the_next_valence_band_eV": 1.0}, "ground_state": {"method": "r²SCAN+rVV10", "program": "dft", "energy_above_hull_meV_per_atom": 170, "magnetic_order": "none"}, "notes_on_the_results": {"notes": ["Holes, whose edge lies at a point near k = (0.5, 0, −0.02): 1.84 mₑ at 20° from [10−1], 4.94 at 14° from [101] and 150 along b, with a harmonic mean of 3.99. Their density-of-states mass, with all bands and valleys, is 6.71 mₑ. At the edge's own wavevector, the next band lies 1.17 eV lower. Among the states within 0.1 eV of the edge, that vertical distance falls to about 1.00 eV."], "on_the_method": {"known_error": "We have no test on crystals of molecules or on bands as narrow as its holes', whose masses depend strongly on the functional, and whose real carriers often hop as small polarons."}}, "run_times": {"this_property": ["r²SCAN+rVV10 single point with band energies, 6 runs (40 atoms, 30 k-points): from 5 s (bands at 2 k-points) to 50 s (bands at 269 k-points) on 16 vCPUs (AMD EPYC), summing to 2.9 min.", "BoltzTraP2, band interpolation and Boltzmann transport (40 atoms, 3 bands, 551 irreducible k-points): 5 s on 4 vCPUs (AMD EPYC).", "Together these used 47 vCPU-minutes."]}}